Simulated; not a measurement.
{"step": "AlI* → Al* + I*", "face": "Cu(111)", "about": "Part of a network of reactions for the thermal atomic layer deposition of Cu on itself. The slab was cut from the crystal at rev-vdW-DF2's lattice (a = 3.608 Å), and is 6.2 Å thick, with its lowest 50% of atoms held. In rev-vdW-DF2's tests of this slab with Cl, CO and an adatom, a finer k-mesh than the energies' moved an energy of adsorption by up to 0.02 eV (1.4%), a wider cell (where the site was the same) by 0.03 eV (2.2%), and more held layers by 0.04 eV (3.0%), where the percentages are of those energies' mean size.", "method": "Plane-wave PAW DFT in our DFT code. rev-vdW-DF2 made the structures and vibrations, from starts that learned potentials proposed, and r²SCAN+rVV10, optB88-vdW and RPBE are single points on those structures. optB88-vdW is close kin to rev-vdW-DF2, so their agreement shows little, and RPBE has no dispersion, so it binds large fragments too weakly. A star marks what is adsorbed. Each fragment is alone in its cell on a clean face, where a film that grows is crowded and rough. Energies are electronic, with no zero-point energy unless they say so. The slab is Cu64, with its lowest 32 atoms held, in a cell of 0.90 nm² by 22.5 Å, with a dipole correction. Its k-mesh is 2×2 shifted for structures and 4×4 shifted for energies, which are extrapolated from a Gaussian smearing of 0.2 eV. Each energy had a search for lower electronic states. rev-vdW-DF2's also tested for a magnet, and the other methods have spin only where it found one. Wavenumbers are with the slab held still, so by the reduced mass the stretch of a bond to one of its atoms is too low, by up to about half where that atom is much the lighter. Reactants and products are each at their lowest found, and apart, from runs that aren't among those timed here. Free molecules and solids were relaxed in rev-vdW-DF2 too, in cells and meshes of their own, and each method has one cutoff for them and the slab. Atoms count as bonded within 1.22 times the sum of their covalent radii plus 0.1 Å, and hollows of different stacking aren't told apart.", "search": "The learned potential PET-MAD began 18 scans and 40 guesses with the bonds half made, and refined the lowest, which it also tried at 24 other places. Another learned potential climbed from 32 copies of the lowest tops. DFT tried 3 of the lowest paths, and a lower one may exist. Moves between sites and conformers are taken to be faster than the step. One calculator jumped between all these structures, which is the likely cause of any warning on its trajectory's energy.", "known_errors": ["Against 15 barriers of small molecules on Ru, Rh, Ir and NiAl, derived from measurements (three are those of functionals that match molecular beams, one of them RPBE), the mean absolute error was 0.41 eV (46% of the mean size) in rev-vdW-DF2, 0.50 (55%) in r²SCAN+rVV10, 0.35 (39%) in optB88-vdW and 0.16 (18%) in RPBE. On average rev-vdW-DF2 put the 7 from the gas 0.56 eV (77%) too low, the 5 splittings on the surface 0.29 eV (31%) too low and the 3 recombinations 0.28 eV (22%) too high. In rev-vdW-DF2, 29 differences between them of over 0.2 eV (0.87 on average) were 58% off, and 86% had the right sign. So rev-vdW-DF2 missed our pass mark (0.2 eV and 25%, with differences under 50% off and 85% right in sign). RPBE met it. Trends between faces are barely tested. No measured case had a halogen, a precursor or a large ligand, or was on Mo or a silicide.", "In all 26 whole reactions that were checked against tabulated enthalpies (of metal halides, carbonyls and RuO₄), all four methods put the way from the gaseous precursor to the film too far uphill, by a mean 1.6 to 1.9 eV a molecule (47% to 57% of the mean size). Their spread doesn't show this error, and how it's shared among the steps is unknown.", "A random 162 steps were searched again on PET-MAD alone, about three times as hard and from another seed. In rev-vdW-DF2 its top was over 0.1 eV lower (about 14% of a typical barrier) in 24, and that much higher in 11. Only 10 of the lower ones were converged saddles that lead to the products, and those were at most 0.5 eV lower.", "As a test of the program alone, VASP made r²SCAN+rVV10 single points on the same structures for 1099 steps of smaller fragments without spin. Its barriers differed from our DFT code's by a mean 0.004 eV (0.6% of their mean size), and by at most 0.03."], "outcome": "The top is a saddle that was converged on DFT's forces, with a negative curvature along its mode. DFT relaxations from its two sides gave the structures before and after it. Those could stop at 0.05 eV/Å, so either may be a shelf and no true minimum.", "top_above_the_reactants_eV": {"rev-vdW-DF2": 0.27, "r²SCAN+rVV10": 0.26, "optB88-vdW": 0.3, "RPBE": 0.73, "range": "0.47 eV, 121% of their mean size (0.04 eV without RPBE)"}, "top_above_the_free_molecule_eV": {"rev-vdW-DF2": -1.95, "r²SCAN+rVV10": -2.46, "optB88-vdW": -1.88, "RPBE": -1.07, "range": "1.39 eV, 76% of their mean size (0.58 eV without RPBE)", "signs": "agree"}, "reaction_energy_eV": {"rev-vdW-DF2": 0.22, "r²SCAN+rVV10": 0.15, "optB88-vdW": 0.26, "RPBE": 0.7, "range": "0.55 eV, 165% of their mean size (0.11 eV without RPBE)", "signs": "agree"}, "rates": {"about": "By transition-state theory, at kT/h over the highest in free energy of the top and the two sides, with no tunnelling, diffusion or count of equivalent paths. Where two fragments meet, a constant is per site, and is to be multiplied by both coverages. The adsorbate's atoms vibrate harmonically on a rigid slab, with imaginary modes and those under 50 cm⁻¹ raised to that, which understates the entropy of what is loosely bound.", "°C": [200, 300, 400], "forward": {"rev-vdW-DF2_zero_point_change_to_the_top_eV": -0.02, "rev-vdW-DF2_prefactor_over_the_top_at_300_°C_per_s": "3.8e+12", "log10_rate_constant_per_s": {"rev-vdW-DF2": [9.9, 10.4, 10.7], "r²SCAN+rVV10": [10.0, 10.5, 10.8], "optB88-vdW": [9.5, 10.1, 10.5], "RPBE": [4.9, 6.3, 7.3], "range": [5.1, 4.2, 3.5], "range_without_RPBE": [0.5, 0.4, 0.3]}}, "backward": {"rev-vdW-DF2_zero_point_change_to_the_top_eV": -0.01, "rev-vdW-DF2_prefactor_over_the_top_at_300_°C_per_s": "3.0e+12", "log10_rate_constant_per_s": {"rev-vdW-DF2": [12.1, 12.1, 12.2], "r²SCAN+rVV10": [11.4, 11.6, 11.8], "optB88-vdW": [12.1, 12.2, 12.2], "RPBE": [12.2, 12.2, 12.3], "range": [0.8, 0.6, 0.5], "range_without_RPBE": [0.7, 0.6, 0.4]}}, "from_the_gas": {"about": "Of an ideal gas that is trapped at every collision, and then either leaves or takes this step, on 15 sites a nm².", "collisions_per_site_and_s_at_10_Pa": [6500.0, 5900.0, 5500.0], "log10_chance_per_collision": {"rev-vdW-DF2": [0.0, 0.0, 0.0], "r²SCAN+rVV10": [0.0, 0.0, 0.0], "optB88-vdW": [0.0, 0.0, 0.0], "RPBE": [0.0, 0.0, 0.0], "range": [0.0, 0.0, 0.0], "range_without_RPBE": [0.0, 0.0, 0.0]}}}, "in_rev-vdW-DF2": {"apart": {"AlI*": "Al to 3 Cu", "Al*": "Al to 3 Cu", "I*": "I to 3 Cu"}, "along_the_path": {"before": {"eV_against_the_top_on_the_structures_mesh": -0.02, "parting_Al1–I2_Å": 3.05, "bonded": "Al to 3 Cu; I to 3 Cu"}, "top": {"eV_against_the_top_on_the_structures_mesh": 0.0, "parting_Al1–I2_Å": 3.56, "bonded": "Al to 3 Cu; I to 3 Cu"}, "after": {"eV_against_the_top_on_the_structures_mesh": -0.07, "parting_Al1–I2_Å": 4.54, "bonded": "Al to 3 Cu; I to 3 Cu"}}, "at_the_top": {"bonds_to_the_slab_Å": {"Al1–Cu(s)": [2.4, 2.4, 2.69], "I2–Cu(s)": [2.7, 2.71, 2.79]}, "bader_charge_e": 0.48, "bader_charges_e": {"Al1": 0.78, "I2": -0.3}, "work_function_eV": {"clean": 5.02, "with_it": 4.66}, "d_band_centre_of_the_bonded_atoms_when_clean_eV": -2.44, "largest_move_of_a_slab_atom_Å": 0.09, "wavenumbers_cm-1": "12i 33 41 100 137 225", "structure_Å": "Al1 0.00 0.00 1.93; I2 0.00 -3.54 2.32; Cu(s) 0.00 -1.93 0.05; Cu(s) -1.34 0.24 -0.05; Cu(s) 1.34 0.24 -0.05; Cu(s) 1.31 -4.20 0.04; Cu(s) -1.31 -4.20 0.04"}}, "notes": ["No barrier was sought between the gas and its adsorbed state."], "run_times": ["a search for a fragment's poses with the learned potential PET-MAD (66 atoms): 77 s on 16 vCPUs (AMD EPYC).", "a search for a step's saddles with the learned potential PET-MAD (66 atoms): 699 s on 16 vCPUs (Intel Xeon).", "rev-vdW-DF2 search for a saddle and its ends in our DFT code, with the learned potential PET-MAD choosing the steps (66 atoms): 528 s on 16 vCPUs (AMD EPYC).", "rev-vdW-DF2 relaxation of a slab in our DFT code (64 atoms): 33 s on 16 vCPUs (AMD EPYC).", "rev-vdW-DF2 single point on a slab in our DFT code, with a search for lower electronic states, 3 runs (64 to 66 atoms): 61 to 339 s each on 16 vCPUs (AMD EPYC, Intel Xeon).", "r²SCAN+rVV10 single point on a slab in our DFT code, with a search for lower electronic states, 2 runs (64 to 66 atoms): 156 to 171 s each on 16 vCPUs (AMD EPYC, Intel Xeon).", "optB88-vdW single point on a slab in our DFT code, with a search for lower electronic states, 2 runs (64 to 66 atoms): 51 to 60 s each on 16 vCPUs (AMD EPYC).", "RPBE single point on a slab in our DFT code, with a search for lower electronic states, 2 runs (64 to 66 atoms): 42 to 68 s each on 16 vCPUs (AMD EPYC).", "searches for saddles and their ends with a learned potential, and not DFT (66 atoms): 10 s on one shared H100.", "rev-vdW-DF2 force constants of an adsorbate by finite differences in our DFT code (66 atoms): 186 s on 16 vCPUs (Intel Xeon)."]}